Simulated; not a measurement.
{"formula": "Ca2NiTe4O10Cl2", "space_group": "P-1", "property": "magnetic ordering temperature, exchange couplings and magnons", "method": {"name": "r²SCAN+U (U = 2.4 eV on Ni) fit to collinear orders' energies, with a classical Monte Carlo", "program": "The DFT code and UppASD 6.0.2", "known_error": "On oxides and fluorides with a U it was mostly too low, and came within a quarter of the measured ordering temperature for 7 of 9 in our first test but only 1 of 11 in a second, where it gave 0.1 to 2 times the measured one, and it was far too high for a ferromagnetic iodide."}, "notes": ["These values belong to the calculated collinear order, which may well not be the real one, and another order would have others.", "The couplings are from the energies of collinear orders, with the relaxed crystal held. 14 runs were made, in cells of up to 38 atoms. The k-meshes have 18 to 24 points.", "The model leaves out anisotropy, which can hold a collinear order against a small gain.", "The Curie–Weiss temperature is much rougher than an ordering temperature, and can have the wrong sign where couplings compete.", "A coupling's neighbours are the number of such pairs that an atom of its first site has, on average.", "With the same couplings, quantum spins S would have mean-field and Curie–Weiss temperatures (S + 1)/S times as large as these classical ones.", "With a U the couplings and magnons may still be too strong. Classical spins order too low, which can hide that in the temperature.", "The values leave out spin–orbit coupling.", "The remaining notes are on the crystal's structure and ground state.", "In our tests on oxides of divalent Mn or Ni, the gap in r²SCAN with a U was mostly too narrow, by up to 1.8 eV.", "r²SCAN+U can choose the wrong magnetic order, or give one to a crystal that really has none."], "caution": "Some of these results are doubtful; see the notes after them.", "values": {"curie_temperature_K": null, "mean_field_temperature_K": null, "curie_weiss_temperature_K": -0.74, "model_keeps_the_order": false, "magnon_bandwidth_meV": null, "mean_spins_with_what_they_induce_μB": {"Ni": 2.0}, "chief_couplings": [{"pair": "Ni–Ni", "distance_Å": 5.5, "neighbours": 2, "J_meV": -0.11}, {"pair": "Ni–Ni", "distance_Å": 7.19, "neighbours": 2, "J_meV": -0.02}, {"pair": "Ni–Ni", "distance_Å": 8.05, "neighbours": 2, "J_meV": 0.04}, {"pair": "Ni–Ni", "distance_Å": 9.27, "neighbours": 2, "J_meV": 0.0}]}, "structure": {"cell": {"a": 5.497, "b": 7.191, "c": 8.737, "alpha": 70.41, "beta": 79.45, "gamma": 77.47}, "sites": [["Ca", "2i", 0.1688, 0.0995, 0.6052], ["Ni", "1a", 0, 0, 0], ["Te", "2i", 0.3903, 0.1811, 0.1095], ["Te", "2i", 0.3895, 0.5856, 0.6484], ["Cl", "2i", 0.1125, 0.6372, 0.1437], ["O", "2i", 0.1117, 0.0556, 0.1849], ["O", "2i", 0.1669, 0.7972, 0.5394], ["O", "2i", 0.3321, 0.3991, 0.5246], ["O", "2i", 0.3501, 0.0438, 0.8728], ["O", "2i", 0.4503, 0.1797, 0.3236]], "relaxed_in": "r²SCAN+U (U = 2.4 eV on Ni)", "starting_structure": "a calculated one from the Open Quantum Materials Database"}, "ground_state": {"method": "r²SCAN+U", "program": "dft", "energy_above_hull_meV_per_atom": 0, "magnetic_order": "ferromagnetic", "kind_of_order_is_decided_in_this_method": false}, "notes_on_the_results": {"notes": ["They are fitted to E = −Σ J e·e over pairs of unit vectors, so a positive J favours parallel spins. There are 5 couplings, out to 9.3 Å, which take in those of longer bonds. Of the couplings, 1 is too small to tell from none, and taken as none. The fit misses the energies by 0.00 meV per spin, where those energies span 0.30 meV per spin. One of the orders lies 0.26 meV per spin below the calculated order.", "All of one atom's couplings add up to: Ni −0.19 meV.", "Cooled in UppASD, the model ends in another collinear order, 0.26 meV per spin below this order. In that state the Ni–Ni pairs at 5.50 Å that are parallel in this order have a mean cosine of −1.00, and the Ni–Ni pairs at 7.19 Å that are parallel in this order have a mean cosine of −1.00.", "In a classical Monte Carlo (UppASD) the cooled state orders at 0.72 K, against 1.3 K in mean field. Since that state isn't the collinear order that was calculated, neither of its temperatures is given as a value.", "The remaining notes are on the crystal's structure and ground state.", "The magnetic order is undecided, since the lowest states are too close to rank with confidence.", "The gap depends on the order: in r²SCAN+U and on the same k-points, another state, with opposed spins and no net moment, has a gap that is 0.14 eV wider."]}, "run_times": {"this_property": ["r²SCAN+U single point, 14 runs (38 atoms, spin-polarised): from 15 s to 27 s (both of those: 20 k-points) on 16 vCPUs (AMD EPYC), summing to 4.7 min.", "UppASD, classical Heisenberg Monte Carlo temperature scan with the model's ground state (1 spin and 4 couplings per cell, supercells of some thousands of spins): 22 s on 16 vCPUs (AMD EPYC).", "Together these used 81 vCPU-minutes."]}}